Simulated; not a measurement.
{"formula": "La3Pt8Bi", "space_group": "R3m", "property": "Bader charges", "method": {"name": "r²SCAN, with Bader's analysis of the density", "program": "our DFT code", "known_error": "In our tests on over 100 crystals, our DFT code's and VASP's mean charges of an element differed by 0.01 e in the median, and by about 0.3 e at most, in perchlorates, where our DFT code's match a calculation with all the electrons."}, "notes": ["Sites are numbered by element in the order of the structure's list, and are given only where an element's atoms differ by 0.05 e or more.", "A Bader charge is not an oxidation state: in a salt it's usually smaller, and in an alloy it also counts how the atoms share the space.", "Our own script averages the atoms' charges, and gives any maximum of the density on a bond between two like atoms of a non-metal or metalloid to those atoms.", "Electrons between the atoms, as in an electride, count as an atom's unless the density has a maximum there.", "The values leave out spin–orbit coupling."], "values": {"mean_charges_e": {"La": 1.6, "Pt": -0.64, "Bi": 0.3}, "charges_of_unlike_sites_e": {"Pt1": -0.57, "Pt2": -0.61, "Pt3": -0.68, "Pt4": -0.63}, "mean_basin_volumes_Å3": {"La": 19.4, "Pt": 19.8, "Bi": 23.0}}, "structure": {"cell": {"a": 5.558, "c": 26.889}, "sites": [["La", "3a", 0, 0, 0], ["La", "3a", 0, 0, 0.1299], ["La", "3a", 0, 0, 0.5169], ["Pt", "3a", 0, 0, 0.318], ["Pt", "3a", 0, 0, 0.8189], ["Pt", "9b", 0.1638, 0.8362, 0.4046], ["Pt", "9b", 0.1688, 0.8312, 0.9001], ["Bi", "3a", 0, 0, 0.6466]], "relaxed_in": "r²SCAN", "starting_structure": "a calculated one from the Alexandria database"}, "ground_state": {"method": "r²SCAN", "program": "our DFT code", "energy_above_hull_meV_per_atom": 49, "magnetic_order": "none"}, "run_times": {"this_property": ["Our DFT code, r²SCAN single point with Bader charges (12 atoms, 392 k-points): 82 s on 4 vCPUs (Intel Xeon)."]}}